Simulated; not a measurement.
{"material": "amorphous Si₅₄Al₄₆ oxynitride with 45% N", "family": "silicate glasses and oxynitrides", "design": {"base": "Si", "second": "Al", "second_percent": 46, "third": null, "third_percent": 0, "fourth": null, "fourth_percent": 0, "nitrogen": 45}, "nominal_atomic_percent": {"Al": 18.81, "N": 26.59, "O": 32.5, "Si": 22.09}, "method": "One cell of this glass, which learned potentials quenched from the melt and DFT then relaxed. One cell's values scatter about the glass's. Springs kept the hot anions from pairing. So fast a quench leaves more disorder than a real glass has, and the composition may really crystallise or unmix. VASP then calculated the cells in r²SCAN+rVV10 at one k-point, without spin. A cell counts as relaxed if no force is over 0.15 eV/Å. A learned potential proposes how the ions follow a strain or a field, and directions in which it slides are pinned. That can leave one cell's modulus a fifth too high. The moduli are Voigt's averages, an upper bound. Neighbours are counted within 1.32 times the cation's usual distance to its three nearest anions, and their means are over the cations. The mean bond length averages each kind of bond's median. The formation energy is from the elements' crystals and molecules, whose runs had their own cutoff and k-meshes, with no correction. The electrons' responses are plain r²SCAN's. The spectrum is of independent electrons on a finer mesh, with the empty bands raised by HSE06's shift. Tauc's line is fitted where α is 30,000 to 200,000 per cm, and no gap is given where it ends well below the cells' lowest transitions. The index is at 633 nm, from ε∞ in a finite field, with that spectrum's dispersion.", "check_against_measurements": {"summary": "Against measurements on dense films and bulk glasses of oxides and oxynitrides, this method's mean error, and its root-mean-square error in a change, were: density 1% low and 5% (45 cases); Young's modulus 18% low and 21% (29 cases); index 1% high and 3% (34 cases); dielectric constant κ 3% low and 37% (76 cases); Tauc gap 13% low and 23% (31 cases, and 1 with no value). Over amorphous materials of all sorts, they were 1% high and 2% for 50 bond lengths, and 1% high and 13% for 53 coordination numbers. No formation energy or thermal conductivity was compared.", "properties": {"density": {"bar": "met", "least_change_taken_as_resolved": "12%"}, "Young's modulus": {"bar": "missed, with an error in a change of 21% (23% among films), against a bar of 11% and 64% for predicting no change", "least_change_taken_as_resolved": "26%"}, "refractive index": {"bar": "missed, with an error in a change of 4.1% among films, against a bar of 3.5% and 19% for predicting no change", "least_change_taken_as_resolved": "7%"}, "dielectric constant κ": {"bar": "missed, with an error in a change of 37% (45% among films), against a bar of 15% and 90% for predicting no change", "least_change_taken_as_resolved": "45%"}, "Tauc gap": {"bar": "missed, with an error in a change of 23%, against a bar of 9% and 39% for predicting no change", "least_change_taken_as_resolved": "26%"}, "mean bond length": {"bar": "missed, with an error in a change of 2.7% among films, against a bar of 2% and 22% for predicting no change", "least_change_taken_as_resolved": "4%"}, "mean coordination number": {"bar": "missed, with an error in a change of 13% (15% among films), against a bar of 10% and 69% for predicting no change", "least_change_taken_as_resolved": "17%"}}}, "atoms_in_the_cell": {"Al": 19, "N": 27, "O": 32, "Si": 22}, "density_g_per_cm3": 3.001, "youngs_modulus_gpa": 184.899, "mean_coordination": 4.098, "mean_bond_length_angstrom": 1.753, "formation_energy_ev_per_atom": -2.15, "static_dielectric_constant": 8.958, "refractive_index": 1.825, "tauc_gap_ev": 5.179, "bulk_modulus_gpa": 132.207, "shear_modulus_gpa": 72.973, "electronic_dielectric_constant": 3.259, "hse06_gap_between_levels_at_gamma_ev": 4.121, "failures": [], "structure_from_the_learned_potential": {"cubic_cell_side_angstrom": 10.376, "positions_angstrom": {"Al": [[2.097, 7.516, 8.723], [6.125, 4.245, 7.271], [1.271, 1.595, 1.852], [10.24, 8.137, 7.501], [1.014, 5.857, 3.272], [8.479, 4.574, 1.936], [1.488, 0.346, 4.737], [5.681, 3.983, 2.931], [8.667, 0.963, 7.15], [4.321, 9.961, 5.842], [5.626, 1.37, 8.009], [7.397, 8.081, 10.144], [5.381, 2.035, 5.163], [9.159, 5.232, 6.649], [9.779, 2.982, 10.245], [3.375, 10.105, 1.928], [1.086, 8.774, 2.924], [6.233, 9.897, 3.247], [4.023, 5.565, 8.98]], "N": [[7.192, 0.61, 8.166], [8.659, 9.329, 9.912], [8.364, 4.146, 0.133], [1.74, 1.914, 5.572], [9.17, 7.062, 6.533], [2.311, 5.615, 2.002], [1.321, 7.426, 4.148], [2.366, 4.672, 5.139], [2.738, 9.56, 5.214], [8.641, 1.615, 5.421], [9.475, 1.613, 8.882], [4.863, 6.974, 8.224], [8.42, 2.987, 2.845], [3.808, 7.107, 5.493], [5.091, 0.16, 1.971], [0.335, 7.637, 9.199], [2.822, 6.494, 10.143], [7.951, 0.23, 3.061], [4.705, 1.559, 9.659], [10.197, 8.391, 1.689], [5.327, 2.994, 1.397], [5.652, 4.349, 9.125], [1.971, 1.173, 8.437], [7.365, 1.261, 0.61], [3.362, 9.262, 9.197], [9.719, 5.759, 2.519], [10.007, 1.664, 1.205]], "O": [[10.131, 10.046, 7.423], [4.6, 5.173, 3.621], [7.39, 6.519, 9.482], [8.093, 9.452, 5.621], [5.141, 8.979, 7.034], [0.784, 10.044, 10.043], [6.459, 3.114, 4.328], [4.106, 1.061, 6.883], [8.482, 7.671, 3.904], [5.901, 8.152, 3.362], [7.589, 7.52, 1.535], [10.323, 10.018, 4.332], [3.988, 2.621, 4.331], [1.854, 0.156, 2.898], [7.796, 4.638, 7.77], [2.663, 0.939, 0.759], [5.549, 0.295, 4.794], [0.843, 4.04, 0.031], [2.908, 3.392, 7.383], [1.706, 2.86, 3.008], [2.57, 5.735, 7.841], [0.329, 4.516, 7.07], [5.068, 5.178, 6.249], [4.9, 6.802, 1.392], [3.349, 4.082, 10.128], [6.818, 5.373, 2.499], [1.59, 7.919, 6.935], [2.796, 8.424, 1.907], [6.61, 7.216, 5.836], [8.555, 4.388, 5.25], [5.926, 2.611, 6.774], [5.952, 8.963, 9.795]], "Si": [[8.765, 0.137, 4.533], [8.103, 7.791, 5.487], [4.781, 3.302, 10.214], [8.493, 1.497, 1.969], [10.192, 8.734, 10.367], [8.088, 0.536, 9.608], [7.42, 4.94, 9.412], [2.426, 3.033, 4.437], [1.899, 4.617, 6.881], [5.164, 7.209, 6.569], [4.836, 8.587, 8.727], [3.936, 5.481, 5.025], [5.7, 1.344, 0.954], [0.42, 0.529, 8.719], [2.303, 7.944, 5.417], [3.258, 6.922, 1.378], [6.208, 6.937, 2.36], [2.593, 1.849, 7.028], [8.173, 3.021, 4.514], [9.092, 7.321, 2.435], [2.053, 4.988, 0.427], [3.125, 0.531, 9.577]]}}, "structure_relaxed_by_dft": {"cubic_cell_side_angstrom": 10.38, "positions_angstrom": {"Al": [[2.1, 7.504, 8.722], [6.144, 4.25, 7.265], [1.275, 1.6, 1.849], [10.25, 8.138, 7.504], [1.023, 5.871, 3.271], [8.495, 4.576, 1.94], [1.488, 0.353, 4.736], [5.678, 3.987, 2.927], [8.662, 0.948, 7.147], [4.333, 9.974, 5.845], [5.628, 1.378, 8.012], [7.392, 8.083, 10.163], [5.382, 2.044, 5.167], [9.162, 5.232, 6.654], [9.784, 2.977, 10.246], [3.368, 10.11, 1.932], [1.087, 8.785, 2.926], [6.232, 9.903, 3.251], [4.024, 5.566, 8.975]], "N": [[7.19, 0.6, 8.167], [8.659, 9.33, 9.922], [8.375, 4.139, 0.138], [1.734, 1.926, 5.575], [9.179, 7.063, 6.538], [2.318, 5.61, 2.006], [1.329, 7.438, 4.146], [2.367, 4.683, 5.138], [2.74, 9.574, 5.229], [8.64, 1.614, 5.42], [9.47, 1.612, 8.889], [4.872, 6.974, 8.229], [8.442, 2.986, 2.85], [3.816, 7.11, 5.495], [5.087, 0.162, 1.974], [0.34, 7.639, 9.202], [2.829, 6.491, 10.146], [7.951, 0.227, 3.059], [4.702, 1.56, 9.661], [10.199, 8.4, 1.692], [5.314, 2.996, 1.397], [5.664, 4.346, 9.13], [1.969, 1.172, 8.432], [7.363, 1.263, 0.611], [3.358, 9.256, 9.193], [9.728, 5.765, 2.526], [10.009, 1.653, 1.202]], "O": [[10.134, 10.044, 7.423], [4.61, 5.185, 3.618], [7.381, 6.516, 9.512], [8.1, 9.454, 5.628], [5.14, 8.981, 7.036], [0.785, 10.046, 10.04], [6.459, 3.106, 4.31], [4.107, 1.071, 6.887], [8.485, 7.677, 3.909], [5.907, 8.156, 3.367], [7.598, 7.517, 1.542], [10.328, 10.028, 4.325], [3.987, 2.634, 4.338], [1.854, 0.156, 2.897], [7.806, 4.655, 7.781], [2.658, 0.944, 0.755], [5.556, 0.306, 4.794], [0.851, 4.03, 0.031], [2.912, 3.399, 7.383], [1.705, 2.861, 3.008], [2.571, 5.744, 7.843], [0.332, 4.522, 7.073], [5.073, 5.171, 6.25], [4.905, 6.806, 1.393], [3.35, 4.082, 10.109], [6.825, 5.369, 2.496], [1.596, 7.914, 6.939], [2.795, 8.427, 1.9], [6.616, 7.213, 5.836], [8.534, 4.387, 5.266], [5.937, 2.615, 6.774], [5.949, 8.96, 9.81]], "Si": [[8.765, 0.136, 4.532], [8.11, 7.791, 5.495], [4.78, 3.301, 10.214], [8.496, 1.496, 1.97], [10.195, 8.734, 10.371], [8.084, 0.528, 9.613], [7.426, 4.937, 9.428], [2.421, 3.042, 4.441], [1.905, 4.627, 6.878], [5.169, 7.222, 6.573], [4.838, 8.587, 8.733], [3.946, 5.485, 5.026], [5.696, 1.342, 0.958], [0.414, 0.535, 8.72], [2.308, 7.955, 5.418], [3.26, 6.921, 1.379], [6.212, 6.934, 2.366], [2.594, 1.854, 7.028], [8.17, 3.019, 4.515], [9.1, 7.326, 2.441], [2.059, 4.988, 0.43], [3.109, 0.519, 9.575]]}}, "run_times": ["melt and quench on the learned potential PET-MAD-S 1.6 (with VASP's single points, to correct its pressure), 6 runs (98 to 100 atoms): 5,853 to 6,246 s each on 4 vCPUs (AMD EPYC).", "r²SCAN+rVV10 relaxation in VASP, 6 runs (98 to 100 atoms): 224 to 401 s each on 16 vCPUs (AMD EPYC, Intel Xeon).", "r²SCAN response to a field in VASP, 4 runs (98 to 100 atoms): 450 to 994 s each on 16 vCPUs (AMD EPYC, Intel Xeon).", "r²SCAN+rVV10 force constants in VASP, 4 runs (98 to 100 atoms): 346 to 1,353 s each on 16 vCPUs (AMD EPYC).", "r²SCAN+rVV10 elastic constants in VASP, 6 runs (98 to 100 atoms): 608 to 893 s each on 16 vCPUs (AMD EPYC, Intel Xeon).", "HSE06 levels in VASP, 4 runs (98 to 100 atoms): 66 to 132 s each on 16 vCPUs (AMD EPYC, Intel Xeon).", "r²SCAN optical spectrum in VASP, 4 runs (98 to 100 atoms): 368 to 443 s each on 16 vCPUs (AMD EPYC, Intel Xeon)."]}